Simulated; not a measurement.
{"formula": "Mg12Zn6Ga", "space_group": "R-3", "property": "Bader charges", "method": {"name": "r²SCAN, with Bader's analysis of the density", "program": "our DFT code", "known_error": "In our tests on over 100 crystals, our DFT code's and VASP's mean charges of an element differed by 0.01 e in the median, and by about 0.3 e at most, in perchlorates, where our DFT code's match a calculation with all the electrons."}, "notes": ["Sites are numbered by element in the order of the structure's list, and are given only where an element's atoms differ by 0.05 e or more.", "A Bader charge is not an oxidation state: in a salt it's usually smaller, and in an alloy it also counts how the atoms share the space.", "Our own script averages the atoms' charges, and gives any maximum of the density on a bond between two like atoms of a non-metal or metalloid to those atoms.", "Electrons between the atoms, as in an electride, count as an atom's unless the density has a maximum there."], "values": {"mean_charges_e": {"Mg": 1.33, "Zn": -2.09, "Ga": -3.45}, "charges_of_unlike_sites_e": {"Mg1": 1.28, "Mg2": 1.38}, "mean_basin_volumes_Å3": {"Mg": 8.3, "Zn": 34.7, "Ga": 48.5}}, "structure": {"cell": {"a": 12.956, "c": 7.36}, "sites": [["Mg", "18f", 0.0071, 0.1383, 0.665], ["Mg", "18f", 0.0657, 0.5626, 0.6715], ["Zn", "18f", 0.0322, 0.2804, 0.3307], ["Ga", "3a", 0, 0, 0]], "relaxed_in": "r²SCAN", "starting_structure": "a calculated one from the Alexandria database"}, "ground_state": {"method": "r²SCAN", "program": "our DFT code", "energy_above_hull_meV_per_atom": 85, "magnetic_order": "none"}, "run_times": {"this_property": ["Our DFT code, r²SCAN single point with Bader charges (19 atoms, 256 k-points): 36 s on 16 vCPUs (Intel Xeon)."]}}